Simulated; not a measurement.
{"formula": "Cu3MgFe2O8", "space_group": "R-3m", "property": "Bader charges", "method": {"name": "r²SCAN+U (U = 3 eV on Cu and 2.5 eV on Fe), with Bader's analysis of the density", "program": "our DFT code", "known_error": "In our tests on over 100 crystals, our DFT code's and VASP's mean charges of an element differed by 0.01 e in the median, and by about 0.3 e at most, in perchlorates, where our DFT code's match a calculation with all the electrons."}, "notes": ["Sites are numbered by element in the order of the structure's list, and are given only where an element's atoms differ by 0.05 e or more.", "A Bader charge is not an oxidation state: in a salt it's usually smaller, and in an alloy it also counts how the atoms share the space.", "Our own script averages the atoms' charges, and gives any maximum of the density on a bond between two like atoms of a non-metal or metalloid to those atoms.", "Electrons between the atoms, as in an electride, count as an atom's unless the density has a maximum there.", "The remaining notes are on the crystal's structure and ground state.", "r²SCAN+U can choose the wrong magnetic order, or give one to a crystal that really has none."], "caution": "The crystal's structure or ground state is in some doubt; see the notes after the results.", "structure": {"cell": {"a": 5.868, "c": 14.35}, "sites": [["Cu", "9d", 0.5, 0, 0.5], ["Mg", "3a", 0, 0, 0], ["Fe", "6c", 0, 0, 0.3804], ["O", "6c", 0, 0, 0.2496], ["O", "18h", 0.1579, 0.8421, 0.0891]], "relaxed_in": "r²SCAN+U (U = 3 eV on Cu and 2.5 eV on Fe)", "starting_structure": "a calculated one, made by putting other elements into a structure from the Materials Project or the Crystallography Open Database and relaxing it with the learned potential PET-OMat"}, "values": {"mean_charges_e": {"Cu": 1.35, "Mg": 1.75, "Fe": 1.84, "O": -1.19}, "charges_of_unlike_sites_e": {"O1": -1.09, "O2": -1.22}, "mean_basin_volumes_Å3": {"Cu": 7.9, "Mg": 4.4, "Fe": 9.4, "O": 12.0}}, "ground_state": {"method": "r²SCAN+U", "program": "our DFT code", "energy_above_hull_meV_per_atom": 60, "magnetic_order": "ferrimagnetic"}, "notes_on_the_results": {"notes": ["The remaining notes are on the crystal's structure and ground state.", "The crystal comes out as a metal with its U, which suits insulators: a U favours moments, and an order of charges or orbitals that would open a gap can be missed."]}, "run_times": {"this_property": ["Our DFT code, r²SCAN+U single point with Bader charges (14 atoms, 676 k-points, spin-polarised): 34 s on 16 vCPUs (AMD EPYC)."]}}